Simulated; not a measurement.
{"formula": "NaEuBO3", "space_group": "C2/m", "property": "Mössbauer parameters", "of": {"nucleus": "151Eu"}, "method": {"name": "r²SCAN", "program": "dft", "known_error": "In our tests its isomer shifts missed 26 measured ones by 1.3 mm/s on average, of a range of 14."}, "notes": ["The parameters are for atoms at rest. Velocities are for the γ ray of 21.54 keV. The coupling is eQVzz, for the ground level's tabulated quadrupole moment Q of +903 mb (Stone, IAEA, INDC(NDS)-0833, 2021).", "The isomer shift is against EuF₃, from the density at the nucleus by a straight line that is fitted to the measured shifts of 26 sites. It spreads the shifts of Eu(II) about half as widely again as they are measured. For Eu(III) it has held only in oxides and a fluoride. Beside Cl and Br, r²SCAN left that ion partly divalent, and its shift 4 mm/s too low. We haven't compared this nucleus's calculated couplings with measured ones.", "Spin–orbit coupling is left out, which can move the gradients at and beside Eu. In our tests it moved some heavy elements' by next to nothing, and Bi's in Bi₂Se₃ by over half.", "The gradients are those of the magnetic state, whose order, uneven filling of the orbitals or slight distortion can give a site a gradient or an asymmetry that the structure's symmetry forbids.", "The line was fitted to shifts from −13.6 to +0.8 mm/s, so one outside that range may be further off.", "The remaining notes are on the crystal's structure and ground state.", "r²SCAN can make the volume of a compound of divalent Eu 5% too small.", "r²SCAN puts europium's filled 4f states too high, so the real gap may be much wider than r²SCAN's.", "r²SCAN can choose the wrong magnetic order, or give one to a crystal that really has none."], "caution": "The crystal's structure or ground state is in some doubt; see the notes after the results.", "values": {"sites": {"Eu": {"isomer_shift_mm_per_s": -14.1, "quadrupole_coupling_mm_per_s": 8.77, "Vzz_1e21_V_per_m2": 6.98, "asymmetry": 0.73, "Vzz_axis": "at 40° to its shortest bond (to O)"}}}, "structure": {"cell": {"a": 9.151, "b": 5.399, "c": 6.003, "beta": 102.47}, "sites": [["Na", "2a", 0, 0, 0], ["Na", "2c", 0, 0, 0.5], ["Eu", "4i", 0.3311, 0, 0.2661], ["B", "4i", 0.3348, 0, 0.7502], ["O", "4i", 0.2096, 0, 0.8438], ["O", "8j", 0.1027, 0.2811, 0.3028]], "relaxed_in": "r²SCAN", "starting_structure": "a calculated one from the Open Quantum Materials Database"}, "ground_state": {"method": "r²SCAN", "program": "dft", "energy_above_hull_meV_per_atom": 0, "magnetic_order": "ferromagnetic", "kind_of_order_is_decided_in_this_method": false}, "notes_on_the_results": {"notes": ["No hyperfine field is given, since in our tests at Eu and Gd its contact part was 3 to 8 times the whole measured field.", "The remaining notes are on the crystal's structure and ground state.", "Going by its formulas, the lowest mixture of competing phases holds more trivalent Eu than the crystal does. r²SCAN binds that ion too weakly, and so puts the crystal too low against that mixture.", "The magnetic order is undecided, since the lowest states are too close to rank with confidence.", "The gap depends on the order: in r²SCAN and on the same k-points, another state, with opposed spins and no net moment, has a gap that is 0.17 eV wider."]}, "run_times": {"this_property": ["r²SCAN single point with electric field gradients (12 atoms, 360 k-points, spin-polarised): 17 s on 16 vCPUs (AMD EPYC)."]}}